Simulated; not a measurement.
{"formula": "Mg12Pd5Ga2", "space_group": "C2/m", "property": "plasma frequency and Fermi velocity", "method": {"name": "r²SCAN", "program": "The DFT code and BoltzTraP2 26.3.1", "known_error": "In our tests on 28 metals, its plasma frequencies missed the measured ones by 13% in the median and were mostly too high, most of all in the magnets Fe and FeSn, at 1.7 and 2.6 times the measured."}, "notes": ["BoltzTraP2 interpolated the bands from 1207 irreducible k-points. The sums over the Fermi surface are at 300 K, without spin–orbit coupling. The plasma frequency is Drude's, unscreened. All electrons are taken to have one mean free path λ, which isn't calculated. Correlations that make electrons heavier are left out."], "values": {"plasma_frequency_eV": 4.52, "rms_fermi_velocity_1e5_m_per_s": 6.86, "resistivity_times_mean_free_path_1e-16_ohm_m2": 17.4, "lowest_plasma_frequency_eV": 3.94, "highest_plasma_frequency_eV": 4.97, "resistivity_times_mean_free_path_along_best_axis_1e-16_ohm_m2": 14.6, "resistivity_times_mean_free_path_along_worst_axis_1e-16_ohm_m2": 21.7}, "structure": {"cell": {"a": 11.06, "b": 8.975, "c": 7.251, "beta": 100.08}, "sites": [["Mg", "4i", 0.1096, 0, 0.6578], ["Mg", "4i", 0.4036, 0, 0.7559], ["Mg", "8j", 0.11, 0.2662, 0.8935], ["Mg", "8j", 0.1715, 0.1647, 0.2925], ["Pd", "2a", 0, 0, 0], ["Pd", "4i", 0.2482, 0, 0.9965], ["Pd", "4i", 0.3772, 0, 0.3749], ["Ga", "4h", 0, 0.273, 0.5]], "relaxed_in": "r²SCAN", "starting_structure": "a calculated one from the Alexandria database"}, "ground_state": {"method": "r²SCAN", "program": "dft", "energy_above_hull_meV_per_atom": 61, "magnetic_order": "none"}, "notes_on_the_results": {"notes": ["The plasma frequency is 4.97 eV along b, 4.60 at 25° from c and 3.94 along [101], with a root mean square of 4.52. On their own k-mesh, these sums have 0.31 states per eV and atom at the Fermi level.", "The resistivity times λ is 14.6 × 10⁻¹⁶ Ω m² along b, 17.2 at 24° from c and 21.7 at 2° from [101], with a harmonic mean of 17.4."]}, "run_times": {"this_property": ["r²SCAN single point with band energies, 8 runs (19 atoms, 147 k-points): from 18 s (bands at 72 k-points) to 98 s (bands at 603 k-points) on 16 vCPUs, summing to 8.1 min.", "BoltzTraP2, band interpolation and Boltzmann transport, 4 runs (19 atoms, 7 bands): from 5 s (72 irreducible k-points) to 9 s (1,207 irreducible k-points) on 4 vCPUs (AMD EPYC), summing to 25 s.", "Together these used 2.2 vCPU-hours."]}}